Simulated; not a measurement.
{"formula": "CuInGaO4", "space_group": "R3m", "property": "Bader charges", "method": {"name": "r²SCAN+U (U = 3 eV on Cu), with Bader's analysis of the density", "program": "our DFT code", "known_error": "In our tests on over 100 crystals, our DFT code's and VASP's mean charges of an element differed by 0.01 e in the median, and by about 0.3 e at most, in perchlorates, where our DFT code's match a calculation with all the electrons."}, "notes": ["Sites are numbered by element in the order of the structure's list, and are given only where an element's atoms differ by 0.05 e or more.", "A Bader charge is not an oxidation state: in a salt it's usually smaller, and in an alloy it also counts how the atoms share the space.", "Our own script averages the atoms' charges, and gives any maximum of the density on a bond between two like atoms of a non-metal or metalloid to those atoms.", "The remaining notes are on the crystal's structure and ground state.", "In our tests on ten oxides and oxychlorides of divalent Cu, the gap in r²SCAN with a U missed measured ones by 0.4 eV on average, and was from 1.0 too narrow to 0.4 too wide.", "r²SCAN+U can choose the wrong magnetic order, or give one to a crystal that really has none."], "caution": "The crystal's structure or ground state is in some doubt; see the notes after the results.", "structure": {"cell": {"a": 3.4, "c": 24.232}, "sites": [["Cu", "3a", 0, 0, 0], ["In", "3a", 0, 0, 0.2147], ["Ga", "3a", 0, 0, 0.425], ["O", "3a", 0, 0, 0.0874], ["O", "3a", 0, 0, 0.3466], ["O", "3a", 0, 0, 0.5033], ["O", "3a", 0, 0, 0.9204]], "relaxed_in": "r²SCAN+U (U = 3 eV on Cu)", "starting_structure": "a calculated one from the Alexandria database"}, "values": {"mean_charges_e": {"Cu": 1.22, "In": 1.97, "Ga": 1.95, "O": -1.28}, "charges_of_unlike_sites_e": {"O1": -1.32, "O2": -1.26, "O3": -1.31, "O4": -1.25}, "mean_basin_volumes_Å3": {"Cu": 9.9, "In": 12.0, "Ga": 8.2, "O": 12.7}}, "ground_state": {"method": "r²SCAN+U", "program": "our DFT code", "energy_above_hull_meV_per_atom": 68, "magnetic_order": "ferromagnetic", "kind_of_order_is_decided_in_this_method": false}, "notes_on_the_results": {"notes": ["The remaining notes are on the crystal's structure and ground state.", "The magnetic order is undecided, since the lowest states are too close to rank with confidence."]}, "run_times": {"this_property": ["Our DFT code, r²SCAN+U single point with Bader charges (7 atoms, 578 k-points, spin-polarised): 72 s on 4 vCPUs (AMD EPYC)."]}}